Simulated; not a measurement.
{"formula": "Cu2In2Te3S", "space_group": "C2", "property": "point defect", "of": {"defect": "Cr on Cu's site"}, "method": {"name": "r²SCAN+rVV10 supercell at one k-point, searched from several starting structures in PBEsol, corrected for its size, and set against HSE06's band edges", "program": "VASP 6.6.1, with our DFT code for the band edges and the permittivity, and pydefect 0.10.1 for the correction", "known_error": "Twenty-nine levels of Ti to Cu, nearly all in tetrahedral semiconductors, were 0.2 eV from measured ones on average, but both in gaps of over 3.5 eV were 0.8 too high; formation energies were 0.5 eV off for Schottky and Frenkel pairs, nearly all in halides, and a like calculation of neutral oxygen vacancies was 0.8 eV off."}, "notes": ["Where Cr has a partly filled d or f shell, its levels are less sure, since r²SCAN misplaces such a shell.", "Only the nearest neighbours are listed, so longer bonds may be left out.", "The remaining notes are on the crystal's structure and ground state.", "r²SCAN+rVV10 puts Cu's and Ag's filled d levels too high, so such a compound's gap is typically 0.6 to 1.1 eV too narrow, and can close.", "With spin–orbit coupling a gap in r²SCAN+rVV10 is usually too narrow, so it needn't be nearer the real one than the gap without."], "caution": "Some of these results are doubtful; see the notes after them.", "structure": {"cell": {"a": 13.473, "b": 6.014, "c": 6.04, "beta": 116.6}, "sites": [["Cu", "4c", 0.1131, 0, 0.8351], ["In", "4c", 0.1203, 0.4564, 0.3844], ["Te", "2a", 0, 0.759, 0], ["Te", "4c", 0.2492, 0.7257, 0.7884], ["S", "2b", 0, 0.2036, 0.5]], "relaxed_in": "r²SCAN+rVV10", "starting_structure": "a calculated one from the Open Quantum Materials Database"}, "values": {"host_band_gap_eV": 0.99, "stable_charges": [1, 0], "transition_levels": [{"charges": "+1/0", "above_valence_band_eV": 0.51, "below_conduction_band_eV": 0.48}], "formation_energy_with_fermi_level_at_valence_band_top_eV": {"+1": 1.1, "0": 1.6, "-2": 4.31}, "formation_energy_with_fermi_level_in_mid_gap_eV": 1.59, "growth_for_these_energies": {"favours_the_defect": "most", "chemical_potentials_from_elements_at_0_K_eV": {"Cr": -1.23, "Cu": 0.0}, "in_equilibrium_with": ["the phases into which the crystal would decompose, in its place", "elemental Cu", "solid CuInS₂ from the Materials Project", "solid CuInTe₂ from the Materials Project", "solid InTe (structure by analogy)", "solid CuInCr₄S₈ (structure by analogy)"]}, "unpaired_electrons": {"+1": 4, "0": 5}, "capture_of_a_carrier": {"charge_before": 0, "captures": "hole", "zero_phonon_line_eV": 0.51, "relaxation_energy_eV": 0.08, "mean_phonon_energy_meV": null, "huang_rhys_factor": null, "classical_barrier_to_nonradiative_capture_eV": null, "emission_peak_if_radiative_eV": 0.43, "emission_width_at_300_K_eV": 0.15}}, "ground_state": {"method": "r²SCAN+rVV10", "program": "our DFT code", "energy_above_hull_meV_per_atom": 20, "magnetic_order": "none"}, "notes_on_the_results": {"notes": ["Charges from +3 to −3 were calculated, in a supercell of 48 atoms whose images lie 11.3 Å apart. There, at one mean-value k-point, away from Γ, VASP relaxed 43 defect structures with PBEsol, and then, with r²SCAN+rVV10, the best at each charge that the defect held. A relaxation stops, often at its first step in the second functional, once it is predicted to gain under 4 meV more in the first or 8 meV in the second, and that gain is counted. One that runs out of steps may have up to 50 meV left. The size correction (after Kumagai and Oba) uses a static permittivity of 12.5 to 13.7 by axis, from our DFT code's perturbation theory with r²SCAN. That functional gives this crystal a direct gap of only 0.45 eV, so the permittivity is a rough one, from a coarse k-mesh that avoids the points of high symmetry.", "Aligned by the mean electrostatic potential, HSE06's valence-band top lies 0.42 eV below r²SCAN+rVV10's, and its conduction-band bottom 0.15 eV above r²SCAN+rVV10's, whose gap is 0.43 eV with the supercell's settings. These values leave out spin–orbit coupling, which narrows the ground state's gap by 0.12 eV. Unless it is said below, a deep level stays put while those edges move, so its depth changes by that edge's shift.", "No negative state was found to be stable in the gap (though the crossing (0/−2) lies only 0.36 eV inside the conduction band).", "At a charge of +1, with four unpaired electrons and 89% of the atoms' spin on one Cr, it has 1 S at 2.38 Å and 3 Te at 2.67 to 2.73 Å, where Cu had 1 S at 2.27 Å and 3 Te at 2.57 to 2.60 Å. At a charge of 0, with five unpaired electrons and 90% of the atoms' spin on one Cr, it has 1 S at 2.39 Å and 3 Te at 2.73 Å, where Cu had 1 S at 2.27 Å and 3 Te at 2.57 to 2.60 Å.", "These energies put the crystal 20 meV per atom above its competing phases of other formulas, which is within the functional's error, so it is taken as level with them, which narrows the chemical potentials' range or fixes them.", "At a charge of 0 the defect can capture a hole from the valence-band top, which frees 0.51 eV. The atoms then move, by 2.4 amu^½ Å in mass-weighted distance, and give 0.08 eV to phonons, so the emission peaks at 0.43 eV. Of that relaxation, 0.03 eV is the correction for the cell's size, mostly for the ions' polarisation beyond it. The motion and its forces are only those within the cell. They relax too little within the cell for the phonons' energy to be told from noise, but by a classical estimate the band is 0.15 eV wide at half its height at 300 K. As it came, that energy is 17 meV, for a Huang–Rhys factor of 4.5, which is only for information. The two states' parabolas cross 0.60 eV up, which is the classical barrier to capture without light. Any error in HSE06's gap passes into these energies. This isn't the light of a transition within Cr's own d or f shells, which wasn't calculated. With so little relaxation the barrier can't be told from noise either. In our tests in GaN, this method's emission peaks were 0.15 to 0.9 eV too low.", "These numbers aren't settled, and are only for information. With the Fermi level at the valence-band top, the formation energy came out at 1.83 eV at a charge of +2.", "With the Fermi level at the valence-band top, the formation energy is 4.17 eV at a charge of −1 and 5.89 eV at −3. By these runs those charges are never stable, and in a larger cell the defect may not keep them."]}, "run_times": {"this_property": ["Our DFT code, r²SCAN single point, 2 runs (8 atoms): 14 s (50 k-points) and 20 s (200 k-points) on 4 vCPUs.", "Our DFT code, r²SCAN single point with band energies, 3 runs (8 atoms): from 10 s (5×5×5 k-mesh, bands at 4 k-points) to 40 s (96 k-points, bands at 194 k-points) on 4 vCPUs, summing to 67 s.", "Our DFT code, HSE06 single point with band energies (8 atoms, 75 k-points, bands at 1 k-point): 2.0 min on 16 vCPUs (Intel Xeon).", "Our DFT code, HSE06 single point (8 atoms, 75 k-points): 62 s on 16 vCPUs (AMD EPYC).", "Our DFT code, r²SCAN DFPT permittivity and Born charges with their ground state (8 atoms, 48 k-points): 6.6 min on 4 vCPUs (AMD EPYC 9R45).", "Our DFT code, r²SCAN DFPT Γ-point phonons with their ground state (8 atoms, 48 k-points): 29 min on 4 vCPUs (AMD EPYC 9R45).", "pydefect, finite-size charge corrections, 49 runs: 1 to 3 s each on 4 vCPUs (AMD EPYC), summing to 1.7 min.", "Its runs, timed or not, include those on the perfect crystal, and any on an element, but not those behind its hull of competing phases."]}}